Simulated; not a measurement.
{"material": "amorphous SiO₂/largely crystalline HfO₂ with an oxide layer of 50% C and 50% Dy", "family": "dipole layers between amorphous silica and largely crystalline hafnia", "design": {"dopant": "Dy", "codopant": "C", "share": 50}, "added_cations_1e14_per_cm2": {"C": 3.63, "Dy": 3.63}, "method": "Learned potentials made this structure. NEP89 quenched the two films, and PET-MAD relaxed them, and then, with every mass set to 25 u, melted the middle of the stack at 5000 K, held it at 3200 K for 4.5 ps, cooled it to 1400 K in 9 ps and then to 100 K, and relaxed it. r²SCAN in our DFT code at 500 eV (PAW, Γ point, dipole correction) then relaxed it for up to 12 steps, towards 0.12 eV/Å. Atoms tagged 0 stayed where the potentials put them, and those tagged 2 moved as one body. The undoped stacks' and crystalline oxides' values were calculated beforehand in our DFT code, with the same PAW files. A threshold shift is the vacuum step of a blank, which is the same stack with a layer of HfO₂, less this stack's. The learned potential is poor for open 4f shells, so it melted Y in place of Dy, and only the DFT relaxation tells the two apart. There Dy is trivalent, with its 4f electrons held in the core, so their levels are left out of the gap. In trials with C alone, no chain of bonds joined the silica to the hafnia in 12 of 16 cells. The shift of such a cell is that of two separate faces with the oxide between them, and not of a bonded gate stack. About half of the carbon was free CO₂.", "check_against_measurements": "This method missed its check: for six elements, differences between mean shifts were 0.32 V off, where 0.25 was allowed and predicting no change gives 0.44. That supports a large change's direction, and not its size. The other quantities are unchecked. No measured shift was compared for C. Measured with Dy alone, in other stacks: about −0.25 V from a 1 nm cap, of which an unknown share reached the interface (Van Elshocht et al., Journal of Vacuum Science and Technology B 27, 209, 2009).", "limits": "There is no silicon channel, gate metal or fixed charge, and the layer was put at the interface by hand. The potentials have no explicit long-range electrostatics. PET-MAD's energies favour large dipoles more than r²SCAN's do, so it probably exaggerates differences between layers. The slab's free faces can set its gap. The melt's height is fixed by an assumed volume for each oxide, which the added thickness mostly repeats.", "note": "This is one small glass. Its step scatters from glass to glass by 0.6 to 1.2 V, depending on the layer, so only the mean of many is a prediction. A state's shares are as our DFT code divides it among the atoms, and another division would give other shares.", "caution": "Some of these results are doubtful; see the notes after them.", "zero_of_the_shifts": "The blank only adds HfO₂ to HfO₂, which should shift nothing, yet its vacuum step lies 0.26 ± 0.05 V from that of the stack with no layer, for an unknown cause. So the zero of these shifts is unsure by about that much, and those from the blank were mostly more negative than the measured ones.", "threshold_shift_of_all_cells_V": {"mean": -0.302, "standard_error": 0.087, "cells": 124, "mean_from_the_stack_with_no_layer": -0.033}, "r2SCAN": {"vacuum_step_hafnia_less_silica_eV": -0.874, "slab_gap_eV": 4.238, "highest_filled_state_shares": {"O": 0.95, "Si": 0.0, "Hf": 0.04, "Dy": 0.01, "C": 0.0}, "lowest_empty_state_shares": {"O": 0.43, "Si": 0.0, "Hf": 0.55, "Dy": 0.01, "C": 0.0}, "threshold_shift_V": -0.124, "largest_force_left_eV_per_angstrom": 0.695, "dopants": {"C": {"effective_coordination_number": 2.46, "oxygen_bond_angstrom": 1.222, "share_of_its_oxygens_on_Si": 0.0, "share_of_its_oxygens_on_Hf": 0.2}, "Dy": {"effective_coordination_number": 6.13, "oxygen_bond_angstrom": 2.308, "share_of_its_oxygens_on_Si": 0.09, "share_of_its_oxygens_on_Hf": 0.7}}, "Si_O_Si_bridges": 48, "oxygens_on_one_Si": 1, "O_O_bonds": 0}, "structure_from_the_learned_potentials": {"cell_angstrom": [10.5, 10.5, 30.0], "elements": "O O Si Si Si Si O Si O O O Si O O O O O O O O Si Si Si Si O O O O O O O Si O O O O O O Si O Si O O O Si Si Si Si O O Si Si Si O O O Si O O O O O O Si Si Si O O O O O O Hf O O O Hf O Hf O O Hf Hf O Hf O O O O Hf O Hf Hf O O O O O O O O O O O O O O O O Hf O O Hf Hf O Hf O O O O Hf Hf Hf O Hf Hf Hf Hf O O O O O O Hf O O O O Hf Hf O O Hf Dy O O O O C Dy O Dy Dy C O O O O C O O C O O O", "tags": "0100001111100111010100100100001000100110110110111110111110110001001100001121112222212221222111221122212121111112122221121212122112112221121121211111111111111111111111", "positions_angstrom": [[1.488, 1.186, 7.018], [3.637, 1.505, 9.897], [5.208, 3.607, 6.362], [2.001, 6.512, 8.582], [0.108, 1.765, 7.712], [2.524, 10.424, 6.792], [0.37, 3.979, 11.091], [8.149, 1.286, 11.811], [3.672, 3.298, 11.828], [3.939, 0.615, 12.335], [7.057, 2.44, 12.151], [10.142, 4.735, 8.012], [2.964, 9.984, 8.31], [9.83, 9.087, 10.34], [4.787, 9.675, 10.318], [8.086, 0.138, 12.91], [0.076, 7.246, 5.218], [9.21, 8.222, 12.804], [6.92, 10.474, 6.23], [5.807, 9.305, 12.87], [5.449, 0.636, 6.564], [6.545, 5.991, 6.503], [4.223, 4.797, 11.616], [3.738, 6.014, 6.226], [5.057, 3.62, 7.978], [6.648, 3.887, 10.032], [7.717, 6.801, 5.747], [5.443, 2.107, 5.885], [2.614, 6.814, 5.394], [1.752, 9.341, 5.86], [2.288, 7.181, 10.013], [5.653, 4.68, 9.041], [9.348, 0.839, 7.203], [1.266, 7.563, 7.586], [7.46, 8.703, 11.165], [9.539, 5.99, 7.191], [3.376, 6.123, 7.812], [3.483, 8.459, 12.132], [9.578, 4.911, 10.758], [9.103, 8.836, 6.333], [4.565, 9.65, 11.938], [0.243, 1.842, 9.346], [10.342, 3.314, 7.232], [9.623, 1.916, 11.822], [6.929, 3.959, 11.621], [9.23, 7.217, 6.147], [3.255, 1.787, 11.444], [7.49, 9.109, 12.888], [4.481, 5.203, 10.056], [9.139, 4.49, 9.261], [0.36, 2.346, 10.896], [4.172, 0.146, 9.189], [2.542, 7.296, 11.597], [8.363, 4.704, 11.817], [9.914, 6.481, 10.761], [1.064, 7.784, 12.202], [10.056, 7.921, 11.448], [7.96, 9.428, 8.427], [1.654, 1.697, 11.59], [7.965, 0.636, 10.335], [6.523, 4.466, 5.936], [3.907, 4.44, 5.799], [3.986, 0.092, 6.044], [8.246, 9.561, 10.023], [1.427, 7.761, 5.97], [8.323, 10.082, 7.001], [8.955, 5.664, 18.08], [3.138, 5.886, 12.17], [5.176, 6.732, 6.036], [1.083, 5.178, 8.622], [6.45, 5.825, 8.154], [5.37, 0.556, 8.183], [7.67, 1.866, 20.584], [8.965, 10.137, 17.269], [7.554, 4.215, 22.96], [10.328, 5.687, 13.993], [2.443, 9.567, 19.391], [9.371, 0.395, 21.02], [7.554, 7.996, 24.339], [0.559, 6.749, 22.757], [4.054, 4.221, 22.969], [5.805, 5.332, 23.243], [4.052, 7.999, 24.344], [9.349, 5.558, 21.024], [5.804, 0.087, 23.251], [0.554, 4.22, 22.969], [9.304, 1.45, 24.731], [5.746, 5.623, 21.141], [2.303, 1.455, 24.739], [4.054, 2.751, 24.363], [5.804, 1.452, 24.729], [9.246, 9.666, 19.29], [5.8, 9.329, 18.975], [7.671, 8.23, 18.566], [2.304, 9.147, 24.776], [2.304, 3.899, 24.782], [5.754, 2.207, 20.877], [0.436, 0.014, 14.741], [9.3, 3.895, 24.781], [0.557, 9.474, 22.959], [4.046, 1.502, 22.776], [0.441, 8.19, 18.73], [2.302, 6.705, 24.722], [3.867, 5.433, 19.098], [7.552, 1.497, 22.774], [7.314, 0.137, 19.546], [2.256, 1.205, 15.236], [4.3, 0.077, 19.599], [9.491, 7.592, 16.07], [2.335, 4.314, 19.477], [9.459, 2.908, 21.052], [4.042, 6.75, 22.758], [7.84, 8.798, 16.479], [0.556, 7.997, 24.344], [5.806, 9.143, 24.771], [2.304, 0.093, 23.256], [7.554, 9.47, 22.952], [2.299, 8.076, 20.728], [0.623, 0.344, 19.105], [4.052, 9.474, 22.959], [0.049, 6.653, 17.514], [0.554, 2.75, 24.363], [3.884, 1.791, 20.583], [9.305, 6.7, 24.711], [0.567, 1.718, 20.701], [9.304, 5.331, 23.243], [2.304, 5.337, 23.248], [4.118, 6.743, 20.551], [5.713, 8.158, 20.555], [5.807, 3.897, 24.782], [2.245, 2.98, 21.033], [2.273, 0.372, 21.086], [5.802, 6.703, 24.709], [0.556, 1.502, 22.776], [7.554, 2.748, 24.359], [2.315, 5.587, 21.163], [9.366, 8.195, 20.722], [9.303, 9.14, 24.769], [5.826, 9.197, 16.9], [9.446, 4.217, 19.436], [9.306, 0.087, 23.252], [1.665, 7.281, 16.034], [7.552, 6.744, 22.755], [0.55, 7.034, 20.704], [1.635, 1.58, 17.401], [7.56, 8.732, 14.506], [7.87, 3.12, 19.064], [8.065, 1.698, 15.383], [0.748, 5.623, 19.213], [2.409, 6.171, 16.293], [7.521, 6.854, 20.519], [0.557, 3.039, 18.93], [3.741, 8.65, 16.413], [0.277, 8.346, 14.435], [9.07, 2.024, 15.823], [2.404, 9.526, 14.653], [8.395, 4.657, 14.743], [5.708, 4.785, 12.325], [3.177, 2.502, 18.714], [9.344, 5.174, 14.352], [2.508, 10.091, 17.42], [3.918, 8.208, 18.631], [1.722, 0.126, 14.863], [10.084, 2.422, 16.253], [3.623, 6.238, 16.09], [1.705, 5.238, 16.83]]}, "structure_after_r2SCAN": {"cell_angstrom": [10.5, 10.5, 30.0], "elements": "O O Si Si Si Si O Si O O O Si O O O O O O O O Si Si Si Si O O O O O O O Si O O O O O O Si O Si O O O Si Si Si Si O O Si Si Si O O O Si O O O O O O Si Si Si O O O O O O Hf O O O Hf O Hf O O Hf Hf O Hf O O O O Hf O Hf Hf O O O O O O O O O O O O O O O O Hf O O Hf Hf O Hf O O O O Hf Hf Hf O Hf Hf Hf Hf O O O O O O Hf O O O O Hf Hf O O Hf Dy O O O O C Dy O Dy Dy C O O O O C O O C O O O", "tags": "0100001111100111010100100100001000100110110110111110111110110001001100001121112222212221222111221122212121111112122221121212122112112221121121211111111111111111111111", "positions_angstrom": [[1.488, 1.186, 7.018], [3.629, 1.506, 9.886], [5.208, 3.607, 6.362], [2.001, 6.512, 8.582], [0.108, 1.765, 7.712], [2.524, 10.424, 6.792], [0.319, 3.944, 11.085], [8.131, 1.225, 11.831], [3.613, 3.327, 11.778], [3.957, 0.653, 12.332], [7.026, 2.375, 12.158], [10.142, 4.735, 8.012], [2.964, 9.984, 8.31], [9.79, 9.055, 10.362], [4.772, 9.684, 10.328], [8.054, 0.056, 12.922], [0.076, 7.246, 5.218], [9.074, 8.094, 12.714], [6.92, 10.474, 6.23], [5.754, 9.255, 12.868], [5.449, 0.636, 6.564], [6.545, 5.991, 6.503], [4.21, 4.815, 11.611], [3.738, 6.014, 6.226], [5.057, 3.62, 7.978], [6.616, 3.837, 10.026], [7.717, 6.801, 5.747], [5.443, 2.107, 5.885], [2.614, 6.814, 5.394], [1.752, 9.341, 5.86], [2.303, 7.16, 10.012], [5.653, 4.68, 9.041], [9.348, 0.839, 7.203], [1.266, 7.563, 7.586], [7.366, 8.692, 11.109], [9.539, 5.99, 7.191], [3.376, 6.123, 7.812], [3.382, 8.53, 12.128], [9.528, 4.873, 10.73], [9.103, 8.836, 6.333], [4.519, 9.662, 11.943], [0.225, 1.817, 9.347], [10.342, 3.314, 7.232], [9.606, 1.86, 11.837], [6.89, 3.89, 11.614], [9.23, 7.217, 6.147], [3.236, 1.798, 11.43], [7.423, 9.028, 12.818], [4.502, 5.23, 10.06], [9.115, 4.45, 9.229], [0.336, 2.31, 10.901], [4.172, 0.146, 9.189], [2.495, 7.312, 11.611], [8.319, 4.64, 11.789], [9.823, 6.444, 10.69], [0.994, 7.66, 12.163], [10.04, 7.853, 11.429], [7.96, 9.428, 8.427], [1.638, 1.673, 11.586], [7.953, 0.608, 10.345], [6.523, 4.466, 5.936], [3.907, 4.44, 5.799], [3.986, 0.092, 6.044], [8.222, 9.535, 10.019], [1.427, 7.761, 5.97], [8.323, 10.082, 7.001], [7.999, 4.869, 18.363], [3.172, 5.933, 12.187], [5.176, 6.732, 6.036], [1.083, 5.178, 8.622], [6.45, 5.825, 8.154], [5.37, 0.556, 8.183], [6.876, 0.905, 20.548], [8.328, 9.259, 17.23], [6.788, 3.215, 22.907], [10.106, 5.508, 13.831], [1.698, 8.632, 19.35], [8.593, -0.569, 20.988], [6.789, 6.996, 24.286], [-0.206, 5.749, 22.705], [3.289, 3.221, 22.917], [5.039, 4.332, 23.191], [3.287, 6.999, 24.292], [8.629, 4.572, 21.019], [5.039, -0.912, 23.199], [-0.211, 3.22, 22.917], [8.538, 0.45, 24.679], [4.98, 4.631, 21.071], [1.538, 0.455, 24.686], [3.288, 1.751, 24.31], [5.039, 0.452, 24.677], [8.476, 8.711, 19.296], [5.03, 8.367, 18.89], [6.922, 7.395, 18.469], [1.539, 8.147, 24.723], [1.538, 2.9, 24.73], [4.979, 1.295, 20.828], [-0.037, -0.404, 15.176], [8.535, 2.895, 24.728], [-0.209, 8.474, 22.907], [3.281, 0.502, 22.724], [-0.436, 7.238, 18.708], [1.537, 5.705, 24.67], [3.054, 4.476, 19.017], [6.787, 0.497, 22.721], [6.519, -0.807, 19.515], [1.963, 0.501, 15.334], [3.563, -0.901, 19.61], [8.53, 6.672, 16.033], [1.545, 3.34, 19.456], [8.676, 1.948, 21.028], [3.277, 5.75, 22.706], [7.086, 8.067, 16.411], [-0.21, 6.997, 24.291], [5.041, 8.143, 24.718], [1.539, -0.907, 23.204], [6.789, 8.47, 22.9], [1.526, 7.084, 20.613], [-0.15, -0.62, 19.095], [3.287, 8.474, 22.907], [-0.95, 5.758, 17.505], [-0.212, 1.75, 24.311], [3.117, 0.834, 20.543], [8.54, 5.7, 24.658], [-0.196, 0.748, 20.678], [8.539, 4.331, 23.19], [1.538, 4.337, 23.195], [3.373, 5.743, 20.496], [4.958, 7.138, 20.417], [5.042, 2.897, 24.729], [1.475, 2.01, 21.029], [1.508, -0.6, 21.042], [5.037, 5.703, 24.657], [-0.21, 0.502, 22.724], [6.788, 1.748, 24.307], [1.521, 4.609, 21.1], [8.581, 7.217, 20.707], [8.537, 8.14, 24.716], [5.074, 8.338, 16.769], [8.673, 3.229, 19.434], [8.54, -0.913, 23.2], [0.755, 6.734, 16.19], [6.787, 5.744, 22.703], [-0.223, 6.04, 20.644], [0.735, 0.648, 17.363], [7.534, 8.525, 14.442], [7.126, 2.124, 19.003], [6.851, 1.02, 15.919], [-0.04, 4.648, 19.064], [1.338, 5.535, 16.115], [6.79, 5.843, 20.395], [-0.215, 2.077, 18.922], [2.94, 7.804, 16.346], [-0.609, 7.985, 14.74], [7.908, 1.34, 16.236], [1.709, 8.858, 14.617], [8.529, 3.959, 14.567], [5.689, 4.728, 12.335], [2.362, 1.528, 18.702], [9.314, 4.713, 14.19], [1.723, 9.215, 17.404], [3.162, 7.304, 18.501], [1.267, -0.478, 14.99], [8.981, 1.708, 16.524], [2.542, 5.527, 15.843], [0.552, 4.551, 16.424]]}, "notes_on_the_results": {"known_limit": "Where our DFT code holds a lanthanide's 4f shell in the core, it uses pslibrary's PAW files with an added f projector. That projector was set by agreement with VASP, so a repeat in VASP isn't wholly independent. "}, "run_times": ["melt and quench of 2 cells with the learned potential PET-MAD, 64 runs (166 atoms): 3,417 to 6,874 s each on 4 vCPUs (AMD EPYC, Intel Xeon).", "r²SCAN relaxation in our DFT code, 124 runs (166 atoms): 164 to 922 s each on 16 vCPUs (AMD EPYC, Intel Xeon).", "HSE06 single point in our DFT code, 4 runs (166 atoms): 474 to 797 s each on 16 vCPUs (AMD EPYC, Intel Xeon)."]}